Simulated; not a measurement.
{"material": "amorphous Si₄₆Li₂₅Al₂₁B₈ oxide", "family": "silicate glasses and oxynitrides", "design": {"base": "Si", "second": "Al", "second_percent": 21, "third": "Li", "third_percent": 25, "fourth": "B", "fourth_percent": 8, "nitrogen": 0}, "nominal_atomic_percent": {"Al": 8.47, "B": 3.23, "Li": 10.08, "O": 59.68, "Si": 18.55}, "method": "One cell of this glass, which learned potentials quenched from the melt and DFT then relaxed. One cell's values scatter about the glass's. Springs kept the hot anions from pairing. So fast a quench leaves more disorder than a real glass has, and the composition may really crystallise or unmix. VASP then calculated the cells in r²SCAN+rVV10 at one k-point, without spin. A cell counts as relaxed if no force is over 0.15 eV/Å. A learned potential proposes how the ions follow a strain or a field, and directions in which it slides are pinned. That can leave one cell's modulus a fifth too high. The moduli are Voigt's averages, an upper bound. Neighbours are counted within 1.32 times the cation's usual distance to its three nearest anions, and their means are over the cations. The mean bond length averages each kind of bond's median. The formation energy is from the elements' crystals and molecules, whose runs had their own cutoff and k-meshes, with no correction. The electrons' responses are plain r²SCAN's. The spectrum is of independent electrons on a finer mesh, with the empty bands raised by HSE06's shift. Tauc's line is fitted where α is 30,000 to 200,000 per cm, and no gap is given where it ends well below the cells' lowest transitions. The index is at 633 nm, from ε∞ in a finite field, with that spectrum's dispersion.", "check_against_measurements": {"summary": "Against measurements on dense films and bulk glasses of oxides and oxynitrides, this method's mean error, and its root-mean-square error in a change, were: density 1% low and 5% (45 cases); Young's modulus 18% low and 21% (29 cases); index 1% high and 3% (34 cases); dielectric constant κ 3% low and 37% (76 cases); Tauc gap 13% low and 23% (31 cases, and 1 with no value). Over amorphous materials of all sorts, they were 1% high and 2% for 50 bond lengths, and 1% high and 13% for 53 coordination numbers. No formation energy or thermal conductivity was compared.", "properties": {"density": {"bar": "met", "least_change_taken_as_resolved": "12%"}, "Young's modulus": {"bar": "missed, with an error in a change of 21% (23% among films), against a bar of 11% and 64% for predicting no change", "least_change_taken_as_resolved": "26%"}, "refractive index": {"bar": "missed, with an error in a change of 4.1% among films, against a bar of 3.5% and 19% for predicting no change", "least_change_taken_as_resolved": "7%"}, "dielectric constant κ": {"bar": "missed, with an error in a change of 37% (45% among films), against a bar of 15% and 90% for predicting no change", "least_change_taken_as_resolved": "57%"}, "Tauc gap": {"bar": "missed, with an error in a change of 23%, against a bar of 9% and 39% for predicting no change", "least_change_taken_as_resolved": "26%"}, "mean bond length": {"bar": "missed, with an error in a change of 2.7% among films, against a bar of 2% and 22% for predicting no change", "least_change_taken_as_resolved": "4%"}, "mean coordination number": {"bar": "missed, with an error in a change of 13% (15% among films), against a bar of 10% and 69% for predicting no change", "least_change_taken_as_resolved": "17%"}}}, "atoms_in_the_cell": {"Al": 9, "B": 3, "Li": 10, "O": 61, "Si": 19}, "density_g_per_cm3": 2.449, "youngs_modulus_gpa": 74.616, "mean_coordination": 3.878, "mean_bond_length_angstrom": 1.726, "formation_energy_ev_per_atom": -2.925, "static_dielectric_constant": 6.253, "refractive_index": 1.541, "tauc_gap_ev": 6.718, "bulk_modulus_gpa": 37.733, "shear_modulus_gpa": 31.876, "electronic_dielectric_constant": 2.347, "hse06_gap_between_levels_at_gamma_ev": 6.208, "failures": [], "structure_from_the_learned_potential": {"cubic_cell_side_angstrom": 10.812, "positions_angstrom": {"Al": [[4.229, 7.904, 9.057], [1.846, 0.827, 3.904], [1.698, 7.727, 7.166], [4.33, 4.979, 0.252], [0.189, 4.961, 3.114], [8.751, 10.307, 7.649], [4.438, 7.126, 5.326], [1.362, 3.363, 8.185], [6.612, 3.754, 4.166]], "B": [[9.569, 3.357, 8.289], [2.145, 9.091, 4.779], [5.301, 5.855, 2.827]], "Li": [[2.722, 2.093, 0.347], [0.731, 8.937, 2.402], [2.553, 5.938, 2.54], [10.296, 6.251, 7.175], [6.874, 1.62, 7.386], [7.489, 8.175, 9.073], [3.669, 8.249, 2.85], [4.172, 9.935, 0.527], [6.103, 8.612, 3.395], [10.165, 1.86, 6.125]], "O": [[1.833, 3.978, 6.648], [9.891, 0.762, 2.975], [2.121, 7.804, 1.868], [5.694, 8.937, 9.051], [8.73, 4.638, 0.594], [4.378, 5.73, 1.795], [1.088, 0.973, 5.494], [2.028, 6.434, 10.416], [6.576, 5.002, 8.006], [2.875, 4.06, 0.196], [5.917, 7.685, 6.064], [7.308, 0.196, 8.502], [8.089, 9.13, 6.553], [8.401, 1.09, 6.304], [0.758, 4.34, 9.527], [0.796, 5.049, 1.453], [3.349, 7.795, 7.598], [1.661, 4.996, 4.071], [3.324, 8.617, 10.394], [5.065, 6.959, 3.624], [8.285, 6.618, 6.688], [4.812, 9.664, 2.549], [1.136, 6.407, 6.205], [4.758, 6.265, 9.652], [7.821, 7.686, 4.25], [0.661, 8.769, 10.689], [1.295, 1.875, 2.659], [5.921, 0.121, 10.755], [10.084, 6.411, 3.476], [0.351, 7.757, 8.264], [2.586, 2.252, 8.831], [1.36, 9.153, 5.984], [8.212, 7.018, 1.69], [7.537, 2.219, 0.635], [9.172, 4.492, 7.578], [8.817, 2.981, 9.37], [10.127, 2.394, 0.875], [9.112, 9.147, 9.154], [5.001, 3.187, 4.582], [7.595, 2.296, 4.004], [9.797, 6.874, 10.349], [3.705, 0.959, 3.983], [10.594, 2.628, 7.819], [3.208, 8.309, 4.767], [5.946, 0.899, 5.555], [10.118, 3.471, 3.304], [5.796, 4.219, 10.464], [1.745, 9.882, 3.744], [3.643, 5.655, 5.676], [2.297, 10.758, 7.674], [7.325, 6.452, 10.068], [7.336, 4.374, 5.619], [9.575, 8.957, 2.817], [6.321, 4.991, 2.988], [3.722, 1.795, 6.481], [4.713, 0.597, 8.551], [5.763, 1.263, 2.272], [7.786, 10.469, 4.096], [10.452, 10.651, 7.389], [7.912, 10.571, 1.509], [3.358, 0.645, 1.315]], "Si": [[8.822, 3.07, 0.176], [7.499, 7.834, 5.876], [8.562, 6.213, 0.322], [4.624, 1.786, 5.163], [2.101, 5.201, 5.639], [10.539, 2.187, 2.453], [7.788, 5.083, 6.924], [6.18, 5.426, 9.494], [1.491, 4.935, 0.011], [8.944, 7.426, 3.096], [4.39, 0.388, 2.479], [6.802, 0.878, 1.092], [5.938, 10.535, 9.171], [10.368, 8.229, 9.584], [7.499, 1.024, 4.962], [2.031, 7.92, 0.283], [1.028, 10.669, 6.671], [8.804, 10.408, 2.841], [3.336, 1.167, 7.924]]}}, "structure_relaxed_by_dft": {"cubic_cell_side_angstrom": 10.793, "positions_angstrom": {"Al": [[4.225, 7.888, 9.043], [1.84, 0.835, 3.889], [1.69, 7.719, 7.153], [4.316, 4.96, 0.24], [0.187, 4.948, 3.117], [8.735, 10.302, 7.65], [4.433, 7.114, 5.317], [1.359, 3.355, 8.177], [6.612, 3.742, 4.139]], "B": [[9.559, 3.341, 8.273], [2.14, 9.075, 4.767], [5.306, 5.848, 2.81]], "Li": [[2.678, 2.072, 0.336], [0.733, 8.951, 2.375], [2.556, 5.923, 2.543], [10.285, 6.235, 7.187], [6.86, 1.621, 7.374], [7.475, 8.149, 9.037], [3.676, 8.23, 2.847], [4.186, 9.892, 0.543], [6.112, 8.605, 3.415], [10.153, 1.888, 6.078]], "O": [[1.831, 3.963, 6.638], [9.897, 0.754, 2.979], [2.121, 7.787, 1.872], [5.689, 8.916, 9.033], [8.716, 4.63, 0.6], [4.382, 5.731, 1.772], [1.076, 0.973, 5.477], [2.007, 6.423, 10.393], [6.564, 4.989, 7.973], [2.856, 4.048, 0.201], [5.906, 7.678, 6.059], [7.301, 0.212, 8.498], [8.073, 9.128, 6.555], [8.391, 1.097, 6.297], [0.733, 4.33, 9.512], [0.778, 5.039, 1.457], [3.338, 7.788, 7.589], [1.662, 4.979, 4.065], [3.32, 8.599, 10.376], [5.062, 6.945, 3.619], [8.276, 6.612, 6.683], [4.823, 9.652, 2.561], [1.135, 6.396, 6.194], [4.745, 6.248, 9.625], [7.812, 7.675, 4.252], [0.659, 8.767, 10.684], [1.306, 1.904, 2.655], [5.905, 0.117, 10.742], [10.066, 6.394, 3.473], [0.35, 7.75, 8.259], [2.59, 2.26, 8.828], [1.354, 9.139, 5.974], [8.185, 7.012, 1.688], [7.517, 2.221, 0.633], [9.16, 4.478, 7.558], [8.807, 2.973, 9.354], [10.112, 2.388, 0.878], [9.09, 9.145, 9.155], [5.001, 3.184, 4.563], [7.584, 2.279, 3.977], [9.782, 6.864, 10.336], [3.697, 0.96, 3.98], [10.584, 2.61, 7.8], [3.201, 8.287, 4.757], [5.934, 0.891, 5.541], [10.088, 3.465, 3.319], [5.774, 4.189, 10.431], [1.744, 9.872, 3.731], [3.646, 5.641, 5.673], [2.286, 10.751, 7.661], [7.307, 6.427, 10.044], [7.342, 4.374, 5.581], [9.565, 8.938, 2.808], [6.328, 4.98, 2.964], [3.716, 1.8, 6.472], [4.702, 0.59, 8.539], [5.739, 1.278, 2.268], [7.777, 10.441, 4.094], [10.429, 10.627, 7.385], [7.901, 10.561, 1.509], [3.329, 0.62, 1.324]], "Si": [[8.808, 3.063, 0.175], [7.489, 7.833, 5.877], [8.541, 6.203, 0.322], [4.616, 1.787, 5.153], [2.103, 5.188, 5.633], [10.524, 2.19, 2.456], [7.783, 5.07, 6.898], [6.163, 5.399, 9.465], [1.473, 4.925, 0.014], [8.928, 7.413, 3.091], [4.377, 0.39, 2.484], [6.784, 0.882, 1.094], [5.93, 10.517, 9.157], [10.347, 8.226, 9.579], [7.49, 1.02, 4.954], [2.027, 7.905, 0.284], [1.016, 10.654, 6.659], [8.797, 10.391, 2.838], [3.332, 1.171, 7.913]]}}, "run_times": ["melt and quench on the learned potential PET-MAD-S 1.6 (with VASP's single points, to correct its pressure), 6 runs (99 to 102 atoms): 3,726 to 8,133 s each on 4 vCPUs (AMD EPYC, Intel Xeon).", "r²SCAN+rVV10 relaxation in VASP, 6 runs (99 to 102 atoms): 188 to 736 s each on 16 vCPUs (AMD EPYC, Intel Xeon).", "r²SCAN response to a field in VASP, 4 runs (99 to 102 atoms): 677 to 1,255 s each on 16 vCPUs (AMD EPYC, Intel Xeon).", "r²SCAN+rVV10 force constants in VASP, 4 runs (99 to 102 atoms): 472 to 837 s each on 16 vCPUs (AMD EPYC, Intel Xeon).", "r²SCAN+rVV10 elastic constants in VASP, 6 runs (99 to 102 atoms): 693 to 1,014 s each on 16 vCPUs (AMD EPYC, Intel Xeon).", "HSE06 levels in VASP, 4 runs (99 to 102 atoms): 113 to 251 s each on 16 vCPUs (AMD EPYC, Intel Xeon).", "r²SCAN optical spectrum in VASP, 4 runs (99 to 102 atoms): 373 to 736 s each on 16 vCPUs (AMD EPYC, Intel Xeon).", "r²SCAN response to a field in VASP (again, by damped steps, as the Born charges had missed their sum rule) (102 atoms): 2,191 s on 16 vCPUs (AMD EPYC)."]}